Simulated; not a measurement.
{"material": "amorphous Hf₄₆Al₃₈Si₁₆ oxide", "nominal_atomic_percent": {"Al": 13.52, "Hf": 16.37, "O": 64.41, "Si": 5.69}, "how_its_cells_were_made": "The learned potential PET-MAD-S 1.6 cooled 6 melts of about 103 atoms (starting temperature 3700 to 4300 K) at 81 to 95 K/ps, with its pressure corrected to DFT's, to 45% of their starting temperature, and then to 300 K in a few ps. VASP, in r²SCAN+rVV10 without spin, then relaxed each glass's atoms and volume at 0 K. Springs kept the hot anions from pairing. So fast a quench leaves more disorder than a real glass has, and the composition may really crystallise or unmix.", "cells": 6, "density": {"method": "The volume that VASP's r²SCAN+rVV10 gave after the learned potential's quench.", "known_error": "It was 4% from the measured density (root mean square) in 45 oxide glasses and dense films.", "g_per_cm3": 6.31}, "thermal_conductivity": {"method": "Calculated by the harmonic theory of Allen and Feldman, in r²SCAN+rVV10 without spin, by our plane-wave PAW DFT code. That relaxed each cell's atoms again at its volume, to 0.003 eV/Å, and found its force constants by perturbation theory, at 500 eV and Γ. They were interpolated to 4×4×4 wavevectors, with the long-ranged forces of the Born charges. A mode's diffusivity sums its couplings to the others by the heat flux, and we gave that sum's delta function a Gaussian's standard deviation of 1.3 meV, which is four spacings of the lower half of the modes. The modes have Bose–Einstein statistics, and the structure is frozen at every temperature. Anharmonicity, the long free paths of sound waves, any electrons' heat and a film's interfaces are left out.", "known_error": "It usually reads low, and it failed its check on films. For about 55 bulk oxide glasses at room temperature, it gave a median 0.8 of the measured value, and 0.65 to 1.1 for eight in ten. About a quarter of those were measured as diffusivities, which we multiplied by our own heat capacities. For 19 oxide and nitride films the median was 0.8 too, but that range was 0.5 to 1.6, and it predicted the changes between one laboratory's films no better than assuming none. In–Zn and In–Ga–Zn oxides read 0.45 to 0.75, and no oxide of Hf or Zr could be checked. Other temperatures are nearly unchecked, and the cold values can be much lower still, as Si₃N₄'s was at 100 K.", "numerical_tests": "In tests on three to fourteen oxide cells each, other k-points, a higher cutoff or HSE06 moved the value at 300 K by under 2%. Twice the atoms moved Al₂O₃'s by 2%, and SiO₂'s by −1 ± 8%. VASP's force constants, with our own sum, agreed within 3% in two cells.", "at_300_k_w_per_m_k": 0.829, "its_standard_error_over_the_cells": 0.02, "by_cell_at_300_k_w_per_m_k": {"1": 0.856, "2": 0.862, "3": 0.791, "4": 0.897, "5": 0.805, "6": 0.761}, "thermal_diffusivity_at_300_k_mm2_per_s": 0.342, "by_temperature_w_per_m_k": {"100 K": 0.36, "150 K": 0.527, "200 K": 0.658, "250 K": 0.756, "300 K": 0.829, "400 K": 0.922, "500 K": 0.976, "600 K": 1.01}}, "minimum_thermal_conductivity": {"method": "Cahill and Pohl's formula, for comparison, with the speeds of sound from Voigt's averages of VASP's r²SCAN+rVV10 elastic constants. For those a learned potential proposed how the ions follow a strain.", "known_error": "For about 75 oxides and nitrides, the value at 300 K was a median 1.0 times the measured one, and 0.7 to 1.6 for eight in ten. Such cells' Young's moduli average about a fifth under the measured ones, so the speeds are probably a tenth low.", "longitudinal_and_transverse_speeds_km_per_s": [5.3, 2.83], "at_300_k_w_per_m_k": 1.0, "at_high_temperature_w_per_m_k": 1.2}, "thermodynamics": {"method": "Our harmonic sums over the same r²SCAN+rVV10 modes of our DFT code, at constant volume.", "known_error": "They weren't checked against measurements. They leave out anharmonicity, expansion, the glass transition and the configurational entropy.", "heat_capacity_j_per_g_k": {"100 K": 0.141, "150 K": 0.221, "200 K": 0.288, "250 K": 0.342, "300 K": 0.384, "400 K": 0.441, "500 K": 0.475, "600 K": 0.497}, "vibrational_entropy_at_300_k_j_per_k_and_mole_of_atoms": 16.7, "zero_point_energy_mev_per_atom": 82.0}, "vibrations": {"method": "Our sums over the same harmonic r²SCAN+rVV10 modes and Allen–Feldman diffusivities of our DFT code, with the cells pooled. A participation ratio is 1 where all atoms share a mode's energy equally.", "known_error": "They weren't checked against measurements. In four cells of various glasses, VASP's wavenumbers agreed within about 5 cm⁻¹ (root mean square). So small a cell describes the lowest band poorly, and overstates a localised mode's participation ratio.", "columns": ["per cent of the modes", "their mean diffusivity in mm²/s", "per cent of the conductivity at 300 K", "their mean participation ratio at Γ", "per cent of the infrared intensity at Γ, by the Born charges of every cell"], "by_wavenumber_per_cm": {"0 to 100": [6.8, 0.57, 16.3, 0.17, 0.6], "100 to 200": [14.8, 0.364, 21.8, 0.28, 3.8], "200 to 300": [14.0, 0.336, 17.7, 0.41, 9.0], "300 to 400": [13.5, 0.336, 15.3, 0.4, 13.0], "400 to 500": [12.9, 0.32, 12.2, 0.37, 16.9], "500 to 600": [11.6, 0.289, 8.3, 0.34, 16.0], "600 to 700": [8.4, 0.264, 4.5, 0.29, 11.2], "700 to 800": [6.7, 0.218, 2.3, 0.21, 8.5], "800 to 900": [4.6, 0.169, 1.0, 0.13, 7.5], "900 to 1000": [4.2, 0.13, 0.5, 0.08, 7.9], "1000 to 1100": [2.0, 0.118, 0.2, 0.06, 4.2], "1100 to 1200": [0.5, 0.029, 0.0, 0.02, 1.3], "1200 to 1300": [0.1, 0.014, 0.0, 0.02, 0.1]}}, "dielectric_response": {"method": "Perturbation theory in r²SCAN+rVV10 by our DFT code, on a shifted 2×2×2 mesh, with the ions' part from the harmonic modes at Γ. One soft mode can dominate that part in a cell, so these are medians over every cell.", "known_error": "These weren't themselves checked against measurements. In 356 oxide cells both constants were a median 2% above those of a method in VASP, whose static constant erred by about 25% against measured oxides. That one was 1.6 to 1.8 times too high for five of nine films with much La or Zr, and only 0.4 to 0.6 of the four highest measured constants, those of Nb₂O₅, SrTa₂O₆, LaLuO₃ and a bismuth borate.", "electronic_dielectric_constant": 3.54, "static_dielectric_constant": 12.7, "mean_born_charges_e": {"Al": 2.94, "Hf": 4.7, "O": -2.12, "Si": 3.38}}, "run_times": ["r²SCAN+rVV10 relaxation, perturbation theory with a field and Allen–Feldman sums in our DFT code, 6 runs (101 to 104 atoms): 569 to 723 s each on 16 vCPUs (AMD EPYC)."]}